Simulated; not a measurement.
{"formula": "TiTe2", "space_group": "P-3m1", "property": "relaxed structure and ground state", "method": {"name": "PBEsol", "program": "VASP 6.6.1", "in_general": "The crystal is relaxed with density functional theory in VASP, a plane-wave PAW code, using PBEsol, a GGA functional, with spin. DFT starts from a learned potential's guess (PET-MAD or PET-OMat) where that lies near the starting structure, and from the starting structure too where the guess goes far. A few collinear magnetic orders are tried wherever a moment survives, and the relaxation keeps the starting symmetry unless such an order lowers it. All this is at 0 K, for perfectly ordered crystals, without zero-point energy, spin–orbit coupling, a Hubbard U or long-range dispersion forces. VASP gives the energies, forces and stresses, and our own optimiser moves the atoms and the cell, with the stress corrected for the finite cutoff."}, "structure": {"cell": {"a": 3.699, "c": 6.43}, "sites": [["Ti", "1a", 0, 0, 0], ["Te", "2d", "1/3", "2/3", 0.2678]], "relaxed_in": "PBEsol", "starting_structure": "a measured one from the Crystallography Open Database", "before_relaxation": {"space_group": "P-3m1", "cell": {"a": 3.777, "c": 6.498}, "sites": [["Ti", "1a", 0, 0, 0], ["Te", "2d", "1/3", "2/3", 0.2628]]}}, "values": {"volume_Å3_per_atom": 25.39, "density_g_per_cm3": 6.61, "formation_energy_eV_per_atom": -0.709, "band_gap_eV": 0.0, "magnetic_order": "none"}, "measured": ["Measured at an unlisted temperature: a = 3.777 Å and c = 6.498 Å (Arnaud and Chevreton, Journal of Solid State Chemistry, 1981; COD 1008063). The relaxed volume is 5.1% smaller. In the measured cell, the relaxed fractional coordinates put every atom within 0.04 Å of its measured place."], "notes_on_the_results": {"notes": ["Relaxed TiTe₂: space group P-3m1, 3 atoms in the primitive cell, 25.39 Å³ per atom, 6.61 g/cm³", "Neighbours: Ti has 6 Te at 2.74 Å [TiTe₆ octahedron, angles 85 to 95°]. Te has 3 Ti at 2.74 Å. The shortest Ti–Ti distance is 3.70 Å.", "The strongest bonds, judged by their lengths, form layers, and the shortest contact between those is Te–Te at 3.67 Å.", "Formation energy: −0.709 eV per atom, from ω-Ti (space group P6/mmm; PBEsol puts this form 14 meV per atom lower than hcp Ti) and trigonal Te (space group P3_121).", "Magnetism: no moments. No lower state came from starting with parallel spins.", "Band gap (PBEsol): none, so it is a metal. The density of states at the Fermi level, averaged over about 0.1 eV, is 0.51 per eV per atom."]}, "run_times": {"this_calculation": ["VASP, PBEsol single point, 3 runs (3 atoms, light settings): from 13 s (375 k-points) to 18 s (375 k-points, spin-polarised) on 16 vCPUs, summing to 45 s.", "The learned potential PET-OMat, finite-difference Hessian to precondition DFT's relaxation, 2 runs (3 atoms): 12 to 13 s each on 4 vCPUs (AMD EPYC).", "VASP, PBEsol relaxation, 2 runs (3 atoms): 79 s (288 k-points, 6 steps) and 95 s (1,944 k-points, 3 steps) on 16 vCPUs (AMD EPYC).", "VASP, PBEsol single point with band energies (3 atoms, 648 k-points, bands at 161 k-points): 30 s on 16 vCPUs (AMD EPYC).", "Together these used 68 vCPU-minutes."]}}